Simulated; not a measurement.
{"formula": "SrY2Si3O10", "space_group": "P-1", "property": "refractive index and optical absorption", "method": {"name": "r²SCAN by independent particles, moved to HSE06's gap, without excitons, local fields, phonons or spin–orbit coupling", "program": "dft", "known_error": "In our tests on 54 crystals with direct gaps over 1.2 eV, it missed the refractive index measured below the gap by 3% on average, while Abbe numbers were about a quarter too high, and absorption near the edge was often only half the measured."}, "notes": ["The onsets share the error of HSE06's gap. In our tests on 19 crystals other than halides to which it gave over 6 eV, HSE06 missed the measured gap, mostly an edge of absorption, by 0.65 eV on average, and was usually too narrow.", "The remaining notes are on the crystal's structure and ground state.", "The gap in r²SCAN is typically 20 to 30% too narrow, by our tests."], "values": {"refractive_index_at_long_wavelengths": 1.71, "electronic_permittivity": 2.92, "refractive_index_at_589_nm": 1.73, "refractive_index_at_589_nm_by_polarisation": {"at 26° from b": 1.72, "at 42° from c": 1.72, "at 48° from a": 1.74}, "birefringence_at_long_wavelengths": 0.021, "birefringence_at_589_nm": 0.022, "abbe_number": 65, "onset_of_direct_absorption_at_1_per_μm_eV": 7.35, "onset_above_band_gap_eV": 0.53, "onset_of_direct_absorption_at_10_per_μm_eV": 7.85, "direct_absorption_at_589_nm_per_μm": 0, "efficiency_of_an_ideal_solar_cell_0.5_μm_thick_by_direct_absorption_percent": 0.0}, "structure": {"cell": {"a": 6.763, "b": 6.901, "c": 9.281, "alpha": 72.31, "beta": 86.39, "gamma": 88.05}, "sites": [["Sr", "2i", 0.0977, 0.4057, 0.3179], ["Y", "2i", 0.3406, 0.237, 0.6903], ["Y", "2i", 0.3609, 0.7458, 0.9927], ["Si", "2i", 0.1651, 0.8583, 0.3319], ["Si", "2i", 0.1726, 0.2272, 0.0412], ["Si", "2i", 0.3791, 0.755, 0.6273], ["O", "2i", 0.0303, 0.2781, 0.618], ["O", "2i", 0.0329, 0.7088, 0.0371], ["O", "2i", 0.1153, 0.0855, 0.2195], ["O", "2i", 0.2397, 0.8859, 0.4883], ["O", "2i", 0.2698, 0.5445, 0.7169], ["O", "2i", 0.3184, 0.3994, 0.0656], ["O", "2i", 0.3226, 0.1029, 0.9546], ["O", "2i", 0.3308, 0.7427, 0.2506], ["O", "2i", 0.3862, 0.8945, 0.7404], ["O", "2i", 0.4116, 0.2929, 0.4482]], "relaxed_in": "r²SCAN", "starting_structure": "a measured one from the Crystallography Open Database"}, "ground_state": {"method": "r²SCAN", "program": "dft", "energy_above_hull_meV_per_atom": 0, "magnetic_order": "none"}, "notes_on_the_results": {"notes": ["Every transition is moved up by 1.07 eV, which makes the least direct gap 6.95 eV, as in HSE06. The band gap in HSE06 is 6.82 eV, and without phonons nothing is absorbed between the two.", "The transition across r²SCAN's least direct gap, at Γ, is weak: its Kane energy 2|p|²/m is 0.27 eV, as a mean over polarisations. That is summed over the 2 transitions within about 0.03 eV of the lowest. The first transition at that point whose mean Kane energy is 1 eV or more lies 0.72 eV higher.", "Direct absorption that is under 1 per μm, but can still matter in a thick piece, begins at the least direct gap of 6.95 eV.", "Some polarisation reaches 1 per μm at 7.20 eV, and at 7.43 eV all of them do, a spread of 0.24 eV. The first polarisation lies at 18° from b and the last at 37° from c, 84° apart.", "Up to 14 eV, the mean ε₂, smoothed, has a peak of 3.8 at 11.6 eV."]}, "run_times": {"this_property": ["HSE06 single point with band energies (32 atoms, 18 k-points, bands at 1 k-point): 29 s on 16 vCPUs (AMD EPYC).", "r²SCAN single point with independent-particle optics, 2 runs (32 atoms, 48 k-points): 20 s (1 k-point for the optics, 93 empty bands) and 6.4 min (127 empty bands) on 16 vCPUs (AMD EPYC).", "Together these used 1.9 vCPU-hours."]}}